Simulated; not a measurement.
{"formula": "AgCu2SnTe4", "space_group": "I-42m", "property": "orbital make-up of the electronic states", "method": {"name": "r²SCAN+rVV10, with Löwdin's projections of the states", "program": "our DFT code", "known_error": "In our tests on 61 crystals, our DFT code and VASP agreed within 0.05 eV on a centre and 1 point on a share nine times in ten, but another choice of orbitals often changes a share by 10 to 60% of itself, and typically moves a centre by 0.1 eV, or by 0.3 for an early metal's d and 0.7 for a metal's p."}, "notes": ["Our DFT code projects the states on free atoms' orbitals, made orthogonal by Löwdin's method, and our own script averages over energy, so counts and shares are approximate.", "A shell's centre is the mean energy of the middle 80% of its filled states, over all its element's atoms, and its marks are the means around their 10% and 90% points. Its count includes its share of the bonds, so a formally empty shell has one too.", "Energies are from the Fermi level, and states are counted down to −12 eV, or −17 for Sn 5s, Sn 5p, Te 5s and Te 5p. A shell may have gaps between its marks, so its centre is a mean and needn't be a level. Weight in a distant band can pull a mark far out, and the centre too.", "Densities of states are of both spins, and are converged to about 5%, except beside narrow peaks and in dips. Those at the Fermi level are averaged over about 0.1 eV, so beside a steep edge they take in its tail.", "The rest of the states lies in shells that aren't named, such as most elements' outer s, or in no orbital, as between the atoms. Most metals' empty p shells aren't projected on, so their neighbours' counts and shares take in part of that weight.", "These states are calculated without spin–orbit coupling, which would split Sn 5p and Te 5p."], "values": {"filled_shells": {"Ag 4d": {"electrons_per_atom": 9.8, "centre_eV": -4.19, "lower_mark_eV": -4.9, "upper_mark_eV": -2.5}, "Cu 3d": {"electrons_per_atom": 9.8, "centre_eV": -2.42, "lower_mark_eV": -3.5, "upper_mark_eV": -1.2}, "Sn 5s": {"electrons_per_atom": 1.4, "centre_eV": -7.93, "lower_mark_eV": -12.1, "upper_mark_eV": -4.3}, "Sn 5p": {"electrons_per_atom": 2.2, "centre_eV": null, "lower_mark_eV": null, "upper_mark_eV": -1.2}, "Te 5s": {"electrons_per_atom": 1.8, "centre_eV": -11.43, "lower_mark_eV": -12.2, "upper_mark_eV": -7.2}, "Te 5p": {"electrons_per_atom": 4.5, "centre_eV": -2.9, "lower_mark_eV": -5.2, "upper_mark_eV": -0.6}}, "states_at_the_fermi_level_per_eV_per_atom": 0.45, "mean_states_per_eV_per_atom_in_ranges_from_the_fermi_level": {"−1.5 to 0 eV": 0.77, "−0.3 to 0 eV": 0.64, "0 to 0.3 eV": 0.32, "0 to 1.5 eV": 0.19}, "shares_at_the_fermi_level_percent": {"Te 5p": 66, "Cu 3d": 21, "Ag 4d": 5, "Sn 5p": 2, "Te 5s": 1, "the rest": 4}, "states_at_the_fermi_level_per_eV_per_atom_of_its_element": {"Ag 4d": 0.19, "Cu 3d": 0.37, "Sn 5s": 0.014, "Sn 5p": 0.08, "Te 5s": 0.01, "Te 5p": 0.6}}, "structure": {"cell": {"a": 6.115, "c": 12.292}, "sites": [["Ag", "2a", 0, 0, 0], ["Cu", "4d", 0, 0.5, 0.25], ["Sn", "2b", 0, 0, 0.5], ["Te", "8i", 0.2456, 0.2456, 0.1399]], "relaxed_in": "r²SCAN+rVV10", "starting_structure": "a calculated one from the Alexandria database"}, "ground_state": {"method": "r²SCAN+rVV10", "program": "our DFT code", "energy_above_hull_meV_per_atom": 11, "magnetic_order": "none"}, "notes_on_the_results": {"notes": ["Part of Sn 5p lies far down, among the s bands, which pull its lower mark down to −11.4 eV, and can pull its centre too, which comes out at −4.27 eV, so neither is given as a value.", "Within 1.5 eV of the Fermi level the density of states, per eV and atom and averaged over about 0.1 eV, is highest (1.17) at the lower end of that range. Unaveraged, it is under 0.002, as in a gap or a very light band, from about +0.59 to +0.84 eV."]}, "run_times": {"this_property": ["Our DFT code, r²SCAN+rVV10 single point with density of states (8 atoms, 7×7×7 k-mesh, 12×12×12 k-mesh for the density of states): 39 s on 16 vCPUs (AMD EPYC)."]}}